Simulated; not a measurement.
{"formula": "Mn3CoB4", "space_group": "Pm", "property": "magnetic ground state among collinear orders", "method": {"name": "r²SCAN", "program": "dft", "known_error": "On metals of V to Ni other than oxides and halides in our tests, it told rightly whether a magnet has a net moment or is an antiferromagnet in 82 of 96, made strong magnets' net moments 14% too large on average, and gave moments to 13 of 22 that have no magnetic order. Its competing phases and elements may have used one too. Put on one zero, their energies agreed within 0.13 meV per atom in nine of ten, but about one magnetic run in fifty ended in another state."}, "notes": ["The moments are spins alone, and a site's is that within a sphere whose radius is about 0.4 of its atom's shortest bond.", "A label such as Mn1 counts that element's sites, in the structure's order.", "Moments that are too large can reverse the polarisation's sign, as they do in iron.", "r²SCAN puts the magnetic metals Cr, Fe and Co too low in energy beside many of their compounds, so one that has been made can seem unstable, most of all where that element is among its competing phases.", "In our tests r²SCAN made most magnetic metals' net moments too large, a few by over half. A weak moment can be several times too large, and even a large one may not be real."], "caution": "Some of these results are doubtful; see the notes after them.", "values": {"magnetic_order": "ferromagnetic", "kind_of_order_is_decided_in_this_method": true, "net_moment_μB_per_formula_unit": 6.71, "magnetisation_T": 1.2, "site_moments_μB": {"Mn1": 2.28, "Mn2": 1.97, "Mn3": 2.15, "Co": 0.57, "B1": -0.09, "B2": -0.09, "B3": -0.08, "B4": -0.1}, "spin_polarisation_at_fermi_level_percent": -31, "list_of_orders": [{"order": "parallel spins", "energy_meV_per_magnetic_atom": 0}, {"order": "spins opposed in none of the Mn2–Mn3 pairs at 2.60 Å, none of the Mn1–Mn3 pairs at 2.62 Å and all at 2.65 Å (no moment on Co)", "energy_meV_per_magnetic_atom": 58}, {"order": "spins opposed in none of the Mn2–Mn3 pairs at 2.60 Å, none of the Mn1–Mn3 pairs at 2.62 Å, all of the Co–Mn2 pairs at 2.63 Å and none of the Mn1–Mn3 pairs at 2.65 Å (0.3 μB on Co)", "energy_meV_per_magnetic_atom": 63}, {"order": "spins opposed in all of the Mn2–Mn3 pairs at 2.60 Å, none of the Mn1–Mn3 pairs at 2.62 Å, none of the Co–Mn2 pairs at 2.63 Å and none of the Mn1–Mn3 pairs at 2.65 Å", "energy_meV_per_magnetic_atom": 87}]}, "structure": {"cell": {"a": 4.052, "b": 2.979, "c": 5.414, "beta": 90.5}, "sites": [["Mn", "1a", 0, 0, 0], ["Mn", "1a", 0.2516, 0, 0.5003], ["Mn", "1b", 0.4935, 0.5, 0.8519], ["Co", "1b", 0.754, 0.5, 0.352], ["B", "1a", 0.4966, 0, 0.1486], ["B", "1a", 0.7571, 0, 0.6363], ["B", "1b", 0.2605, 0.5, 0.217], ["B", "1b", 0.9886, 0.5, 0.7064]], "relaxed_in": "r²SCAN", "starting_structure": "a calculated one from the Open Quantum Materials Database"}, "ground_state": {"method": "r²SCAN", "program": "dft", "energy_above_hull_meV_per_atom": 38}, "notes_on_the_results": {"notes": ["By their coarse meshes of k-points, the list's energies can be several meV off.", "The polarisation is averaged over about 0.1 eV, and is negative since it favours the minority spin.", "This is the lowest state found from 40 collinear starts. The list's distances and energies, per Mn or Co atom, are from rougher runs with fewer k-points, on the structure relaxed from parallel spins. With the two compared states relaxed and with the full k-points, the best other state lies 52 meV per Mn or Co atom higher. The list leaves out further states, from +76 up."]}}